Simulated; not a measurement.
{"formula": "Ti2PtIn", "space_group": "P4/mmm", "property": "electric field gradients and quadrupole couplings", "method": {"name": "r²SCAN", "program": "dft", "known_error": "These runs use the DFT code's usual PAW data, as the ground state did."}, "notes": ["The gradients are for atoms at rest. Vzz is the tensor's principal value of largest size. A coupling is the size of eQVzz/h, for the isotope's tabulated quadrupole moment Q (Stone, IAEA, INDC(NDS)-0833, 2021).", "Spin–orbit coupling is left out, which can move the gradients at and beside Pt and In. In our tests it moved some heavy elements' by next to nothing, and Bi's in Bi₂Se₃ by over half.", "We haven't compared a gradient at Pt with measurement, so the known error doesn't cover it.", "The gradients are those of the magnetic state, whose order, uneven filling of the orbitals or slight distortion can give a site a gradient or an asymmetry that the structure's symmetry forbids. Where it makes a site's atoms differ, the largest is given. An NQR line leaves out the hyperfine field of that order, which would split it.", "The remaining notes are on the crystal's structure and ground state.", "r²SCAN can give a metal moments that are too large, or that the real one lacks, and can choose the wrong order."], "caution": "Some of these results are doubtful; see the notes after them.", "structure": {"cell": {"a": 4.057, "c": 4.16}, "sites": [["Ti", "2e", 0, 0.5, 0.5], ["Pt", "1a", 0, 0, 0], ["In", "1c", 0.5, 0.5, 0]], "relaxed_in": "r²SCAN", "starting_structure": "a calculated one from the Alexandria database"}, "values": {"sites": {"Ti": {"Vzz_1e21_V_per_m2": -2.35, "asymmetry": 0.47, "isotope": "49Ti", "quadrupole_coupling_size_MHz": 14.0, "highest_NQR_line_MHz": 2.93}, "Pt": {"Vzz_1e21_V_per_m2": -25.4, "asymmetry": 0.0, "Vzz_axis": "along c"}, "In": {"Vzz_1e21_V_per_m2": -9.79, "asymmetry": 0.0, "isotope": "115In", "quadrupole_coupling_size_MHz": 183, "highest_NQR_line_MHz": 30.4}}}, "ground_state": {"method": "r²SCAN", "program": "dft", "energy_above_hull_meV_per_atom": 52, "magnetic_order": "antiferromagnetic"}, "notes_on_the_results": {"notes": ["By Löwdin's projections in the DFT code, Pt's d orbitals hold 8.96 electrons, and dxy + dx²−y² − (dxz + dyz)/2 − dz² is +0.04, with z along the axis of Vzz. These counts move charge from anions to cations, so they compare only between sites with like neighbours, and to about 0.03 electron. A positive imbalance makes Vzz more positive, but uneven p orbitals, which aren't counted, often outweigh it.", "The gradient at Pt is what is left of large parts that cancel.", "At Ti and In, a coarser mesh of k-points may change the gradient by up to a quarter, or by 0.04 × 10²¹ V/m² where it is small."]}, "run_times": {"this_property": ["r²SCAN single point with electric field gradients (8 atoms, 2,744 k-points, spin-polarised): 35 s on 16 vCPUs (Intel Xeon).", "r²SCAN single point with electric field gradients on a coarser k-mesh as a check (8 atoms, 1,352 k-points, spin-polarised): 2.7 min on 4 vCPUs (Intel Xeon).", "r²SCAN single point (8 atoms, 1,536 k-points, spin-polarised): 31 s on 16 vCPUs (AMD EPYC).", "Together these used 28 vCPU-minutes."]}}